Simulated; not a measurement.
{"material": "amorphous Ga₀.₆Nb₀.₄O₁.₉ on GaN", "family": "amorphous insulators on GaN and silicon carbide", "design": {"channel": "GaN", "host": "Ga", "guest": "Nb", "share": 0.4, "nitrogen": 0}, "what": "one cell of amorphous Ga₀.₆Nb₀.₄O₁.₉", "formula": "Ga23Nb15O72", "method": "Quenched from the melt with the learned potential PET-MAD, which also gave the vibrations, and relaxed with its cell in r²SCAN (our DFT code). The gap with vibrations is from one snapshot, so its difference from the gap at rest is noisy. A gap is at Γ. It passes over one filled level for every 20 anions, and up to as many empty ones that are spread over fewer than ten atoms. The optical permittivity is from r²SCAN in VASP.", "check_against_measurements": {"summary": "Barriers for holes were compared with 18 photoemission values from three groups, mostly of simple oxides on GaN. A change of insulator within one group's values was 0.63 eV off, against 1.03 eV for predicting no change, but among the metal oxides alone it was hardly better than predicting no change. Barriers for electrons failed the same check (1.6 eV off, no better than no change), and oxynitrides, the interface's own dipole and the other properties are unchecked.", "properties": {"barrier for holes": {"bar": "missed, with an error in a change of 0.63 eV, where 0.5 was allowed and predicting no change gives 1.03", "least_change_taken_as_resolved": "0.65 eV"}}, "failed": {"barrier for electrons": "an error in a change of 1.63 eV, against a bar of 0.50 and 1.60 for predicting no change"}}, "known_limit": "Against 12 measured cases on GaN and SiC, ten of this method's conduction edges were within about 0.8 eV, as often high as low. MgO's was about 3 eV too low, and that of an oxide of Al and Ti 1.5 eV too high. So a change in the barrier for electrons between insulators was no better than predicting none.", "caveats": ["By our own rule, a cell is partly crystallised if its cations' strongest Bragg peak is over half a perfect crystal's. Glassy ones have 0.15 to 0.4 of it, and some lie between.", "The hybrid's gaps of these glasses can miss those of real films by about 2 eV either way. Silica's is 9.9 eV against a measured 8.9 (Afanas'ev and Stesmans, 2000), and MgO's barriers on GaN are 2.3 eV for holes and 0.1 for electrons, against a measured 1.2 and 2.8 (Supardan and colleagues, 2019)."], "quench_ps": 15.0, "partly_crystallised": false, "density_g_cm3": 4.299, "optical_permittivity_zz": 3.571, "gap_ev": {"r2scan": 3.907, "hse06": 4.942, "dielectric_dependent_pbe0": 5.996, "dielectric_dependent_pbe0_with_vibrations": 5.743}, "cations": {"Ga": {"anions_around": 4.478, "median_bond_angstrom": 1.879}, "Nb": {"anions_around": 5.933, "median_bond_angstrom": 1.99}}, "largest_force_left_ev_angstrom": 0.054, "structure_from_learned_potential": {"lattice_angstrom": [[11.757, 0.0, 0.0], [0.0, 11.757, 0.0], [0.0, 0.0, 11.757]], "sites_fractional": [["Nb", 0.8352, 0.5829, 0.4154], ["O", 0.629, 0.7001, 0.875], ["O", 0.7397, 0.8445, 0.7424], ["Nb", 0.5617, 0.0195, 0.3772], ["Ga", 0.3809, 0.5159, 0.3635], ["Nb", 0.1163, 0.7127, 0.0303], ["O", 0.8947, 0.4146, 0.4123], ["Ga", 0.7258, 0.8141, 0.3816], ["Ga", 0.7997, 0.9287, 0.1764], ["O", 0.6069, 0.4377, 0.9779], ["Ga", 0.9939, 0.0172, 0.5067], ["O", 0.3517, 0.0714, 0.7662], ["O", 0.697, 0.5309, 0.4618], ["Ga", 0.4991, 0.1088, 0.7981], ["Ga", 0.0276, 0.2514, 0.0656], ["Ga", 0.1193, 0.7614, 0.7647], ["O", 0.0956, 0.2762, 0.4579], ["O", 0.8995, 0.1498, 0.5484], ["Ga", 0.4383, 0.7881, 0.4127], ["O", 0.9187, 0.5894, 0.5584], ["O", 0.4752, 0.3944, 0.3848], ["O", 0.5433, 0.4391, 0.595], ["O", 0.0717, 0.873, 0.1064], ["Nb", 0.965, 0.7445, 0.5728], ["O", 0.2109, 0.985, 0.925], ["O", 0.4103, 0.7868, 0.8307], ["Ga", 0.2536, 0.6694, 0.5468], ["O", 0.416, 0.9769, 0.4277], ["O", 0.5027, 0.696, 0.0864], ["O", 0.5558, 0.7236, 0.6405], ["O", 0.5662, 0.196, 0.676], ["O", 0.1163, 0.4351, 0.2457], ["O", 0.7318, 0.6188, 0.067], ["O", 0.8893, 0.3123, 0.107], ["Nb", 0.582, 0.812, 0.767], ["Nb", 0.2394, 0.4294, 0.1229], ["O", 0.7455, 0.6824, 0.2986], ["O", 0.9128, 0.923, 0.5988], ["O", 0.1637, 0.7025, 0.2255], ["O", 0.8735, 0.9261, 0.9276], ["Ga", 0.2565, 0.9723, 0.4275], ["O", 0.1432, 0.3455, 0.0337], ["O", 0.8664, 0.5247, 0.2454], ["O", 0.2061, 0.8832, 0.7108], ["Nb", 0.197, 0.0337, 0.7619], ["Nb", 0.8367, 0.3655, 0.2483], ["O", 0.8199, 0.7497, 0.4859], ["O", 0.0694, 0.8115, 0.9118], ["O", 0.2792, 0.7798, 0.0477], ["O", 0.7309, 0.9588, 0.3163], ["Ga", 0.457, 0.3182, 0.6446], ["O", 0.4591, 0.6296, 0.4424], ["O", 0.4189, 0.799, 0.2534], ["Ga", 0.3467, 0.6372, 0.8188], ["O", 0.3488, 0.5509, 0.2162], ["O", 0.7152, 0.2878, 0.5231], ["Nb", 0.5959, 0.602, 0.9937], ["O", 0.4456, 0.5483, 0.8993], ["O", 0.2373, 0.5582, 0.4298], ["O", 0.5191, 0.2115, 0.9129], ["O", 0.6796, 0.8633, 0.101], ["O", 0.9793, 0.6538, 0.0742], ["O", 0.1854, 0.9174, 0.3002], ["Ga", 0.121, 0.571, 0.3198], ["O", 0.1521, 0.0332, 0.5346], ["O", 0.5301, 0.996, 0.2217], ["O", 0.1595, 0.1765, 0.6964], ["O", 0.8989, 0.8125, 0.2221], ["O", 0.3486, 0.27, 0.5433], ["Ga", 0.2047, 0.1937, 0.5472], ["Ga", 0.8457, 0.6643, 0.1655], ["Ga", 0.9372, 0.2753, 0.4666], ["Nb", 0.4708, 0.3643, 0.9244], ["O", 0.2037, 0.5663, 0.0549], ["O", 0.2991, 0.3286, 0.2684], ["Ga", 0.3259, 0.6994, 0.1744], ["Nb", 0.0558, 0.828, 0.2978], ["O", 0.4005, 0.3563, 0.782], ["Ga", 0.1644, 0.2619, 0.3135], ["O", 0.5814, 0.8457, 0.4281], ["Ga", 0.3291, 0.8786, 0.9341], ["O", 0.8977, 0.0346, 0.1222], ["O", 0.3513, 0.6068, 0.6592], ["O", 0.2647, 0.1476, 0.3877], ["Ga", 0.6244, 0.3928, 0.4411], ["O", 0.4578, 0.9349, 0.0068], ["O", 0.299, 0.8042, 0.4809], ["Ga", 0.9577, 0.1023, 0.249], ["O", 0.7885, 0.0802, 0.7363], ["O", 0.0253, 0.9974, 0.7987], ["O", 0.5283, 0.173, 0.3814], ["O", 0.557, 0.967, 0.779], ["O", 0.6678, 0.0408, 0.5151], ["O", 0.3725, 0.3662, 0.0468], ["O", 0.0361, 0.1269, 0.9779], ["Nb", 0.0217, 0.9703, 0.9797], ["O", 0.0822, 0.1862, 0.2046], ["O", 0.9766, 0.9904, 0.3513], ["O", 0.9578, 0.772, 0.7318], ["Ga", 0.4965, 0.5873, 0.5913], ["Nb", 0.5247, 0.8649, 0.1269], ["Ga", 0.3926, 0.2538, 0.3826], ["O", 0.0007, 0.661, 0.3589], ["O", 0.0539, 0.8337, 0.4623], ["O", 0.197, 0.6601, 0.8584], ["Nb", 0.868, 0.94, 0.7624], ["O", 0.6882, 0.3599, 0.2862], ["O", 0.886, 0.221, 0.3222], ["O", 0.1186, 0.6824, 0.6202], ["Nb", 0.7178, 0.1524, 0.6049]]}, "structure_after_r2scan": {"lattice_angstrom": [[11.571, 0.221, 0.166], [0.221, 11.681, -0.04], [0.166, -0.04, 11.864]], "sites_fractional": [["Nb", 0.8312, 0.5863, 0.4167], ["O", 0.6299, 0.684, 0.8646], ["O", 0.7393, 0.8411, 0.7651], ["Nb", 0.561, 0.0213, 0.3722], ["Ga", 0.3875, 0.521, 0.3628], ["Nb", 0.1211, 0.7074, 0.0322], ["O", 0.8913, 0.4187, 0.4108], ["Ga", 0.7352, 0.8239, 0.374], ["Ga", 0.799, 0.9339, 0.1659], ["O", 0.6196, 0.431, 0.9652], ["Ga", 0.9901, 0.0085, 0.5085], ["O", 0.3459, 0.0742, 0.7687], ["O", 0.6911, 0.5367, 0.4704], ["Ga", 0.4962, 0.1075, 0.788], ["Ga", 0.0344, 0.25, 0.0709], ["Ga", 0.119, 0.7614, 0.7686], ["O", 0.0803, 0.2779, 0.4615], ["O", 0.8957, 0.1428, 0.551], ["Ga", 0.4409, 0.793, 0.4069], ["O", 0.9181, 0.5927, 0.5564], ["O", 0.4738, 0.3938, 0.3919], ["O", 0.5439, 0.4355, 0.5959], ["O", 0.07, 0.8736, 0.112], ["Nb", 0.9635, 0.7461, 0.576], ["O", 0.2076, 0.9844, 0.9265], ["O", 0.4131, 0.7812, 0.8296], ["Ga", 0.2588, 0.6717, 0.5476], ["O", 0.4126, 0.9785, 0.4225], ["O", 0.5007, 0.6964, 0.0795], ["O", 0.5704, 0.723, 0.6338], ["O", 0.5596, 0.197, 0.6664], ["O", 0.1183, 0.4333, 0.2509], ["O", 0.7332, 0.6168, 0.066], ["O", 0.8925, 0.3167, 0.1095], ["Nb", 0.5787, 0.807, 0.7633], ["Nb", 0.2515, 0.4212, 0.126], ["O", 0.7415, 0.6838, 0.3011], ["O", 0.9058, 0.9206, 0.6061], ["O", 0.1682, 0.7003, 0.2207], ["O", 0.87, 0.9315, 0.9383], ["Ga", 0.2522, 0.9696, 0.428], ["O", 0.1556, 0.3376, 0.0414], ["O", 0.8712, 0.5283, 0.2482], ["O", 0.2063, 0.8821, 0.7146], ["Nb", 0.191, 0.035, 0.764], ["Nb", 0.8372, 0.3696, 0.2507], ["O", 0.8206, 0.7563, 0.4829], ["O", 0.0709, 0.812, 0.9176], ["O", 0.2808, 0.7788, 0.0454], ["O", 0.7262, 0.9689, 0.3062], ["Ga", 0.4466, 0.3227, 0.6433], ["O", 0.4632, 0.6339, 0.4393], ["O", 0.4205, 0.7986, 0.2494], ["Ga", 0.3509, 0.6301, 0.8166], ["O", 0.3563, 0.5464, 0.2157], ["O", 0.7282, 0.2872, 0.5215], ["Nb", 0.6014, 0.5956, 0.9874], ["O", 0.4461, 0.5435, 0.9044], ["O", 0.2405, 0.5626, 0.4292], ["O", 0.5286, 0.2058, 0.9016], ["O", 0.6809, 0.861, 0.0997], ["O", 0.9809, 0.6542, 0.0758], ["O", 0.1828, 0.9145, 0.3029], ["Ga", 0.1275, 0.5727, 0.3186], ["O", 0.1465, 0.0325, 0.5353], ["O", 0.5219, 1.0, 0.2175], ["O", 0.1498, 0.1766, 0.697], ["O", 0.8917, 0.8146, 0.2246], ["O", 0.3367, 0.2768, 0.5468], ["Ga", 0.1921, 0.1958, 0.5475], ["Ga", 0.842, 0.664, 0.1658], ["Ga", 0.9163, 0.2752, 0.4723], ["Nb", 0.4806, 0.3606, 0.92], ["O", 0.2131, 0.5597, 0.0556], ["O", 0.3025, 0.3227, 0.2663], ["Ga", 0.3401, 0.6937, 0.1635], ["Nb", 0.0537, 0.826, 0.2954], ["O", 0.3991, 0.3592, 0.7854], ["Ga", 0.1579, 0.2703, 0.3179], ["O", 0.5844, 0.8494, 0.4208], ["Ga", 0.3295, 0.8779, 0.9336], ["O", 0.9002, 0.0411, 0.1249], ["O", 0.361, 0.6098, 0.6565], ["O", 0.2591, 0.1528, 0.3929], ["Ga", 0.6263, 0.3919, 0.4467], ["O", 0.4604, 0.9336, 0.9989], ["O", 0.3, 0.8073, 0.4819], ["Ga", 0.9573, 0.1029, 0.2542], ["O", 0.7769, 0.076, 0.7367], ["O", 0.0201, 0.9986, 0.8036], ["O", 0.5288, 0.1759, 0.3876], ["O", 0.5492, 0.9625, 0.7534], ["O", 0.6691, 0.0374, 0.511], ["O", 0.3894, 0.359, 0.0506], ["O", 0.0398, 0.1292, 0.9777], ["Nb", 0.0218, 0.9717, 0.9856], ["O", 0.0826, 0.1864, 0.2105], ["O", 0.9687, 0.9878, 0.3532], ["O", 0.9572, 0.7737, 0.7378], ["Ga", 0.5108, 0.5894, 0.5825], ["Nb", 0.5226, 0.8687, 0.1242], ["Ga", 0.3877, 0.2562, 0.3886], ["O", 0.0025, 0.6657, 0.3554], ["O", 0.0496, 0.834, 0.4645], ["O", 0.198, 0.6548, 0.8588], ["Nb", 0.8648, 0.9372, 0.7729], ["O", 0.6852, 0.372, 0.2891], ["O", 0.8771, 0.2221, 0.326], ["O", 0.1205, 0.684, 0.6228], ["Nb", 0.7167, 0.1459, 0.6029]]}, "run_times": ["r²SCAN and HSE06 on the channel's crystal in our DFT code (4 atoms): 11 s on 16 vCPUs (Intel Xeon).", "melt, quench and vibrations of the glass with PET-MAD, 6 runs (110 atoms): 2,118 to 2,703 s each on 4 vCPUs (AMD EPYC).", "r²SCAN relaxation of the glass in our DFT code, 6 runs (110 atoms): 186 to 774 s each on 16 vCPUs (AMD EPYC, Intel Xeon).", "levels of the glass in our DFT code, once with HSE06 and twice with dielectric-dependent PBE0, 6 runs (110 atoms): 382 to 676 s each on 16 vCPUs (AMD EPYC, Intel Xeon).", "melt and quench of the insulator on the channel with PET-MAD, 10 runs (293 atoms): 808 to 1,729 s each on 16 vCPUs (AMD EPYC, Intel Xeon).", "r²SCAN relaxation of the stack in our DFT code, 10 runs (383 atoms): 372 to 898 s each on 16 vCPUs (AMD EPYC, Intel Xeon)."]}